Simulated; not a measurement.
{"formula": "Ti2V2Mo3", "space_group": "R-3m", "property": "optical response and colour of a metal", "method": {"name": "r²SCAN", "program": "dft", "known_error": "In our tests on 21 metals, its reflectance near 633 nm missed the measured one by 4 percentage points in the median, but by 19 to 28 in copper, TiN and AuAl₂, and in an earlier test by 38 in VN."}, "notes": ["The spectrum is that of independent particles, without local fields or spin–orbit coupling. The free electrons' damping isn't calculated, but taken as 0.1 eV. The transitions between bands are smeared by 0.1 eV, and their lifetimes, which would smooth peaks and dips, are left out.", "A reflectance is a flat surface's at normal incidence, and the colour is that of its mirror reflection in daylight. They and ε are means over polarisations. The film is free-standing and has that mean ε, and the sunlight is AM1.5G. The sphere is far smaller than the wavelength, and a value for a range is a mean over photon energy. The dip is the lowest clear local minimum from 390 to 750 nm, and its place is only rough.", "These are the figures of the magnetic order that is given, and can change much with that order. The plasma energy and colour can be far off if the moments are false.", "The lowest plasmon is taken as the first energy at which ε₁ rises through zero with an ε₂ under 2, or under 5 if that zero is sharp. The strongest peak of energy loss can lie far higher. Over 8 eV ε₁ often grazes zero, so the plasmon can be many eV wide, and another zero could have counted. Its energy hasn't been tested against measurement.", "The remaining notes are on the crystal's structure and ground state.", "r²SCAN can give a metal moments that are too large, or that the real one lacks, and can choose the wrong order."], "structure": {"cell": {"a": 4.387, "c": 19.275}, "sites": [["Ti", "6c", 0, 0, 0.4258], ["V", "6c", 0, 0, 0.2872], ["Mo", "3a", 0, 0, 0], ["Mo", "6c", 0, 0, 0.1457]], "relaxed_in": "r²SCAN", "starting_structure": "a calculated one from the Alexandria database"}, "values": {"unscreened_plasma_energy_of_free_electrons_eV": 4.64, "least_unscreened_plasma_energy_over_polarisations_eV": 4.47, "polarisation_of_plasmon_and_onset": "none, as they are those of the mean ε", "lowest_plasmon_eV": 10.51, "interband_onset_eV": null, "reflectance_percent": {"450 nm": 55, "550 nm": 56, "633 nm": 57, "650 nm": 58}, "permittivity_at_633_nm": {"ε1": 0.38, "ε2": 25}, "dip_in_reflectance": {"wavelength_nm": 390, "reflectance_percent": 53}, "interband_ε2": {"0.5 eV": 100, "0.75 eV": 63, "1 eV": 51, "1.25 eV": 36, "1.5 eV": 29, "2 eV": 25, "3 eV": 21, "5 eV": 13}, "colour_CIELAB": {"L*": 80, "a*": 1, "b*": 1, "C*": 1}, "sunlight_absorbed_by_an_opaque_piece_percent": 37, "daylight_through_a_10_nm_film_percent": 18, "width_of_hyperbolic_range_eV": 0.0, "absorption_of_a_small_sphere_in_water_um2_per_um3": {"400 to 700 nm": 11, "700 to 1350 nm": 4.2}, "mean_interband_ε2_from_800_to_2500_nm": 52}, "ground_state": {"method": "r²SCAN", "program": "dft", "energy_above_hull_meV_per_atom": 38, "magnetic_order": "ferromagnetic"}, "notes_on_the_results": {"notes": ["The free electrons' plasma energy is 4.64 eV (4.7 across c and 4.5 along c). The mean ε₁ first rises through zero at 1.91 eV, but with an ε₂ of 25 that is too damped to count as a plasmon. The lowest zero that is sharp, or has little loss, is the plasmon at 10.51 eV.", "Up to 8 eV, the mean ε₂ of the transitions between bands has a local peak of 4.4 at 7.3 eV. It is already over 1 at 0.3 eV, the lowest energy that is looked at, so no onset is given. A clear window, in which it stays under 1 just above the plasmon, is looked for only where the plasmon lies under 5 eV.", "At 633 nm, by axis, ε is 1.8 + 26i across c and −2.4 + 23i along c.", "The absorption of a small sphere of it in water has no strong, clear peak between 0.5 and 5 eV, but rises to 31 μm² per μm³ by 5 eV. The sphere's plasmon needs ε₁ near −3.5 and a small ε₂.", "From 1.74 eV to 2.35 eV, ε₁ is negative for one polarisation and positive for another, and that is the widest of several such stretches. But to count as hyperbolic it has to be larger in size than ε₂ in both, and no such range is 0.05 eV wide. Within that stretch it comes nearest at 2.00 eV, where ε is 2.0 + 26i across c and −1.8 + 23i along c."]}, "run_times": {"this_property": ["r²SCAN single point with independent-particle optics (7 atoms, 864 k-points, 117 bands, k·p interpolation between the k-points, spin-polarised): 2.8 min on 4 vCPUs (Intel Xeon)."]}}